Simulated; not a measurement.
{"formula": "CaCu4In", "space_group": "F-43m", "property": "electric field gradients and quadrupole couplings", "method": {"name": "r²SCAN", "program": "dft", "known_error": "In our tests on 74 crystals, 83 quadrupole couplings of various elements lay typically 10% from the measured ones, and within 25% four times in five, though small ones can be far off."}, "notes": ["The gradients are for atoms at rest. Vzz is the tensor's principal value of largest size. A coupling is the size of eQVzz/h, for the isotope's tabulated quadrupole moment Q (Stone, IAEA, INDC(NDS)-0833, 2021).", "Spin–orbit coupling is left out, which can move the gradients at and beside In. In our tests it moved some heavy elements' by next to nothing, and Bi's in Bi₂Se₃ by over half."], "values": {"sites": {"Ca": {"Vzz_1e21_V_per_m2": 0.0}, "Cu": {"Vzz_1e21_V_per_m2": -5.01, "asymmetry": 0.0, "Vzz_axis": "along ⟨111⟩", "isotope": "63Cu", "quadrupole_coupling_size_MHz": 26.7, "highest_NQR_line_MHz": 13.3}, "In": {"Vzz_1e21_V_per_m2": 0.0}}}, "structure": {"cell": {"a": 7.185}, "sites": [["Ca", "4a", 0, 0, 0], ["Cu", "16e", 0.6242, 0.6242, 0.6242], ["In", "4c", 0.25, 0.25, 0.25]], "relaxed_in": "r²SCAN", "starting_structure": "a calculated one from the Materials Project"}, "ground_state": {"method": "r²SCAN", "program": "dft", "energy_above_hull_meV_per_atom": 22, "magnetic_order": "none"}, "notes_on_the_results": {"notes": ["By Löwdin's projections, Cu's d orbitals hold 9.77 electrons, and dxy + dx²−y² − (dxz + dyz)/2 − dz² is 0.00, with z along the axis of Vzz. These counts move charge from anions to cations, so they compare only between sites with like neighbours, and to about 0.03 electron. A positive imbalance makes Vzz more positive, but uneven p orbitals, which aren't counted, often outweigh it."]}, "run_times": {"this_property": ["r²SCAN single point with electric field gradients, 2 runs (6 atoms): 14 s (2,000 k-points) and 23 s (16×16×16 k-mesh) on 4 vCPUs (Intel Xeon).", "r²SCAN single point (6 atoms, 1,024 k-points): 9 s on 4 vCPUs (AMD EPYC).", "Together these used 3.1 vCPU-minutes."]}}